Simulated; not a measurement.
{"formula": "BAs", "space_group": "P6_3mc", "property": "Pockels effect", "method": {"name": "r²SCAN perturbation theory for χ⁽²⁾, the Raman tensors, the Born charges and the vibrations at Γ, in a clamped cell at 0 K and at low optical frequency", "program": "The DFT code, with our own scripts for combining those by Veithen, Gonze and Ghosez's formula", "known_error": "In our tests on three crystals whose gaps in r²SCAN are under 1.5 eV, CdSe's r was 0.9 times the measured one, GaAs's 1.4 times, and CuCl's had the wrong sign."}, "notes": ["r is in Voigt's notation, with x along a and z along c. Symmetry gives the entries that aren't listed, and all change sign in the inverted crystal.", "Each largest value is over all polarisations of the light and directions of the field. The field's sense, which isn't given, is the one that makes r positive, and its parts' signs follow that.", "A field E changes the refractive index n by −n³rE/2.", "The remaining notes are on the crystal's structure and ground state.", "The gap in r²SCAN is typically 20 to 30% too narrow, by our tests."], "caution": "The crystal's structure or ground state is in some doubt; see the notes after the results.", "structure": {"cell": {"a": 3.366, "c": 5.574}, "sites": [["B", "2b", "1/3", "2/3", 0], ["As", "2b", "1/3", "2/3", 0.3742]], "relaxed_in": "r²SCAN", "starting_structure": "a calculated one from the Alexandria database"}, "values": {"largest_r_pm_per_V": 0.25, "largest_n3r_pm_per_V": 7.27, "largest_n3r_over_the_permittivity_along_the_field_pm_per_V": 0.76, "of_the_largest_r": {"light_polarised": "along c", "field": "along c", "electrons_part_pm_per_V": 0.45, "ions_part_pm_per_V": -0.2, "clamped_permittivity_along_the_field": 9.62, "vibrations_that_give_most": [{"frequency_cm-1": 690, "part_pm_per_V": -0.2, "kinetic_energy": "87% on B and 13% on As"}]}, "r_pm_per_V": {"r33": 0.25, "r13": -0.2, "r51": -0.17}, "electrons_parts_pm_per_V": {"r33": 0.45, "r13": -0.25, "r51": -0.23}, "ions_parts_pm_per_V": {"r33": -0.2, "r13": 0.04, "r51": 0.06}, "refractive_indices_for_light_polarised": {"across c": 2.99, "along c": 3.092}}, "measured": ["Measured on BAs (F-43m): refractive index 3.29 (at 657 nm, Fabry-Perot interference).", "Measured on BAs (zincblende, F-43m): refractive index 3.29 (298 K).", "Measured on BAs (F-43m): refractive index 3.04 (at 908 nm, Fabry-Perot interference).", "Measured on BAs (zincblende, F-43m): refractive index 3.04 (at 908 nm)."], "ground_state": {"method": "r²SCAN", "program": "dft", "energy_above_hull_meV_per_atom": 30, "magnetic_order": "none"}, "notes_on_the_results": {"notes": ["The electrons' response keeps r²SCAN's own gap, which is about 1.4 eV on its k-mesh, though a mesh can miss the band edges. The cell is clamped, as above its acoustic resonances, so the part that a piezoelectric strain adds is left out.", "The product n³r is largest for about the same light and field as r.", "The ratio of n³r to the clamped permittivity along the field is largest for about the same light and field as r.", "The remaining notes are on the crystal's structure and ground state.", "Another structure of this formula, a measured one (COD 9008833) in space group F-43m, lies 12 meV per atom below the crystal."]}, "run_times": {"this_property": ["r²SCAN DFPT Raman tensors and χ⁽²⁾ with their ground state (4 atoms, 196 k-points, 1,152-point k-mesh for the density and further k-points of its own for the field's response): 45 s on 16 vCPUs (AMD EPYC).", "r²SCAN DFPT Γ-point phonons, permittivity and Born charges with their ground state (4 atoms, 320 k-points, 847-point k-mesh for the density and further k-points of its own for the field's response): 34 s on 4 vCPUs (AMD EPYC).", "Together these used 14 vCPU-minutes."]}}